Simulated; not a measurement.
{"formula": "KNiU2S4", "space_group": "Cmcm", "property": "magnetic ground state among collinear orders", "method": {"name": "r²SCAN", "program": "dft", "known_error": "On compounds of Ce, Yb and the actinides in our tests, it told rightly whether a magnet has a net moment or is an antiferromagnet in 29 of 41, and gave moments to 30 of 43 that have no magnetic order. Its competing phases and elements may have used any of our builds. Put on one zero, their energies agreed within 0.13 meV per atom in nine of ten, but about one magnetic run in fifty ended in another state."}, "notes": ["The moments are spins alone, and a site's is that within a sphere whose radius is about 0.4 of its atom's shortest bond.", "A label such as S1 counts that element's sites, in the structure's order.", "The values with spin–orbit coupling rest on a further run, with no atom moved and the spins started along c. All the others leave it out. A small change in an actinide's spin doesn't show that the coupling matters little.", "The polarisation is averaged over about 0.1 eV.", "A partly filled 5f shell has several states in r²SCAN, and a calculation can end in one that is up to 0.1 eV per atom above the lowest, with another gap and another ranking of the magnetic orders. In our tests, r²SCAN's volumes for metals with moments on uranium ran from 4% too small to 7% too large.", "The moments on uranium are the spins alone, without the orbital moment, which opposes the spin and is usually as large or larger. The real moments on uranium, and their order, may be quite different, and in many such metals they vanish.", "In our tests r²SCAN made most magnetic metals' net moments too large, a few by over half. A weak moment can be several times too large, and even a large one may not be real.", "Without a U, r²SCAN can turn an insulating sulfide or selenide with moments into a metal, as r²SCAN did GaV₄S₈ in our tests, though most such metals had no gap in HSE06 either."], "caution": "Some of these results are doubtful; see the notes after them.", "structure": {"cell": {"a": 3.92, "b": 13.744, "c": 13.551}, "sites": [["K", "4c", 0, 0.1025, 0.25], ["Ni", "4c", 0, 0.8349, 0.25], ["U", "8f", 0, 0.3644, 0.0621], ["S", "4a", 0, 0, 0], ["S", "4c", 0, 0.4238, 0.25], ["S", "8f", 0, 0.2641, 0.6167]], "relaxed_in": "r²SCAN", "starting_structure": "a calculated one from the Alexandria database"}, "values": {"magnetic_order": "ferrimagnetic", "kind_of_order_is_decided_in_this_method": true, "net_moment_μB_per_formula_unit": 5.0, "magnetisation_T": 0.32, "site_moments_μB": {"Ni": -0.31, "U": 2.25, "S1": -0.05, "S2": -0.06, "S3": -0.05}, "spin_polarisation_at_fermi_level_percent": 99, "with_spin_orbit": {"sizes_of_spin_moments_μB": {"Ni": 0.18, "U": 2.07}, "net_spin_moment_μB_per_formula_unit": 4.76}, "without_it_on_the_same_k_points": {"sizes_of_spin_moments_μB": {"Ni": 0.31, "U": 2.25}, "net_spin_moment_μB_per_formula_unit": 5.0}, "list_of_orders": [{"order": "parallel spins on U with Ni opposed", "energy_meV_per_magnetic_atom": 0}, {"order": "spins opposed in none of the U–U pairs at 3.92 Å, none at 4.07 Å, all at 4.09 Å, none at 5.09 Å and all at 5.67 Å", "energy_meV_per_magnetic_atom": 18.9}, {"order": "spins opposed in none of the U–U pairs at 3.92 Å, all at 4.07 Å, none at 4.09 Å, none at 5.09 Å and none at 5.67 Å", "energy_meV_per_magnetic_atom": 21}, {"order": "spins opposed in none of the U–U pairs at 3.92 Å, none at 4.07 Å, none at 4.09 Å, all at 5.09 Å and none at 5.67 Å", "energy_meV_per_magnetic_atom": 34}, {"order": "spins opposed in none of the U–U pairs at 3.92 Å, none at 4.07 Å, all at 4.09 Å, all at 5.09 Å and all at 5.67 Å", "energy_meV_per_magnetic_atom": 54}]}, "ground_state": {"method": "r²SCAN", "program": "dft", "energy_above_hull_meV_per_atom": 17}, "notes_on_the_results": {"notes": ["By their coarse meshes of k-points, the list's energies can be several meV off.", "The pairs that S bridges at over 140° are Ni–S–U at 5.04 Å (173°), all opposed; and U–S–U at 5.09 Å (144°) and 5.67 Å (180°), all parallel.", "This is the lowest state found from 15 collinear starts. The list's distances and energies, per U, are from rougher runs with fewer k-points, on the structure relaxed from parallel spins. With the two compared states relaxed and with the full k-points, the best other state whose large spins aren't parallel lies 17.7 meV per U higher. The list leaves out further states, from +40 up.", "It is a half-metal, with its gap in the minority spin. DFT can miss strong correlation in the 5f bands of uranium, so the real states at the Fermi level may be quite different."]}}